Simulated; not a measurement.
{"formula": "Sc5CoAu2", "space_group": "Pbam", "property": "Bader charges", "method": {"name": "r²SCAN, with Bader's analysis of the density", "program": "our DFT code", "known_error": "In our tests on over 100 crystals, our DFT code's and VASP's mean charges of an element differed by 0.01 e in the median, and by about 0.3 e at most, in perchlorates, where our DFT code's match a calculation with all the electrons."}, "notes": ["A Bader charge is not an oxidation state: in a salt it's usually smaller, and in an alloy it also counts how the atoms share the space.", "Our own script averages the atoms' charges, and gives any maximum of the density on a bond between two like atoms of a non-metal or metalloid to those atoms.", "Electrons between the atoms, as in an electride, count as an atom's unless the density has a maximum there.", "The values leave out spin–orbit coupling.", "The remaining notes are on the crystal's structure and ground state.", "r²SCAN puts the magnetic metals Cr, Fe and Co too low in energy beside many of their compounds, so one that has been made can seem unstable, most of all where that element is among its competing phases."], "values": {"mean_charges_e": {"Sc": 1.45, "Co": -2.61, "Au": -2.31}, "mean_basin_volumes_Å3": {"Sc": 12.4, "Co": 30.3, "Au": 33.3}}, "structure": {"cell": {"a": 6.634, "b": 10.607, "c": 4.515}, "sites": [["Sc", "2a", 0, 0, 0], ["Sc", "4g", 0.1378, 0.2989, 0], ["Sc", "4h", 0.1805, 0.5836, 0.5], ["Co", "2c", 0, 0.5, 0], ["Au", "4h", 0.082, 0.8424, 0.5]], "relaxed_in": "r²SCAN", "starting_structure": "a calculated one from the Alexandria database"}, "ground_state": {"method": "r²SCAN", "program": "our DFT code", "energy_above_hull_meV_per_atom": 71, "magnetic_order": "none"}, "run_times": {"this_property": ["Our DFT code, r²SCAN single point with Bader charges (16 atoms, 288 k-points): 17 s on 16 vCPUs (AMD EPYC)."]}}